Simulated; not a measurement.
{"step": "Al(CH3)2Br* → Al(CH3)2* + Br*", "face": "Al₃Ti(110)", "about": "Part of a network of reactions for the thermal atomic layer deposition of Al3Ti on itself. The slab was cut from the crystal at rev-vdW-DF2's lattice (a = 3.833, c = 8.610 Å), and is 8.1 Å thick, with its lowest 57% of atoms held and Al outermost. In rev-vdW-DF2 it had the lowest surface energy of 23 endings of 9 low-index faces that aren't polar, each in its smallest cell, at chemical potentials midway between those of the film's equilibria with its two neighbouring solids. In rev-vdW-DF2's tests of this slab with Cl, CO and an adatom, a finer k-mesh than the energies' moved an energy of adsorption by up to 0.03 eV (1.9%), a wider cell (where the site was the same) by 0.007 eV (0.5%), and more held layers by 0.07 eV (4.5%), where the percentages are of those energies' mean size.", "method": "Plane-wave PAW DFT in our DFT code. rev-vdW-DF2 made the structures and vibrations, from starts that learned potentials proposed, and r²SCAN+rVV10, optB88-vdW and RPBE are single points on those structures. optB88-vdW is close kin to rev-vdW-DF2, so their agreement shows little, and RPBE has no dispersion, so it binds large fragments too weakly. A star marks what is adsorbed. Each fragment is alone in its cell on a clean face, where a film that grows is crowded and rough. Energies are electronic, with no zero-point energy unless they say so. The slab is Al66Ti18, with its lowest 48 atoms held, in a cell of 1.40 nm² by 25 Å, with a dipole correction. Its k-mesh is 2×2 shifted for structures and 3×3 shifted for energies, which are extrapolated from a Gaussian smearing of 0.2 eV. Each energy had a search for lower electronic states. rev-vdW-DF2's also tested for a magnet, and the other methods have spin only where it found one. Wavenumbers are with the slab held still, so by the reduced mass the stretch of a bond to one of its atoms is too low, by up to about half where that atom is much the lighter. Reactants and products are each at their lowest found, and apart, from runs that aren't among those timed here. Free molecules and solids were relaxed in rev-vdW-DF2 too, in cells and meshes of their own, and each method has one cutoff for them and the slab. Atoms count as bonded within 1.22 times the sum of their covalent radii plus 0.1 Å, and hollows of different stacking aren't told apart.", "search": "The learned potential PET-MAD began 18 scans and 40 guesses with the bonds half made, and refined the lowest, which it also tried at 24 other places. Another learned potential climbed from 32 copies of the lowest tops. DFT tried 3 of the lowest paths, and a lower one may exist. Moves between sites and conformers are taken to be faster than the step. One calculator jumped between all these structures, which is the likely cause of any warning on its trajectory's energy.", "known_errors": ["Against 15 barriers of small molecules on Ru, Rh, Ir and NiAl, derived from measurements (three are those of functionals that match molecular beams, one of them RPBE), the mean absolute error was 0.41 eV (46% of the mean size) in rev-vdW-DF2, 0.50 (55%) in r²SCAN+rVV10, 0.35 (39%) in optB88-vdW and 0.16 (18%) in RPBE. On average rev-vdW-DF2 put the 7 from the gas 0.56 eV (77%) too low, the 5 splittings on the surface 0.29 eV (31%) too low and the 3 recombinations 0.28 eV (22%) too high. In rev-vdW-DF2, 29 differences between them of over 0.2 eV (0.87 on average) were 58% off, and 86% had the right sign. So rev-vdW-DF2 missed our pass mark (0.2 eV and 25%, with differences under 50% off and 85% right in sign). RPBE met it. Trends between faces are barely tested. No measured case had a halogen, a precursor or a large ligand, or was on Mo or a silicide.", "In all 26 whole reactions that were checked against tabulated enthalpies (of metal halides, carbonyls and RuO₄), all four methods put the way from the gaseous precursor to the film too far uphill, by a mean 1.6 to 1.9 eV a molecule (47% to 57% of the mean size). Their spread doesn't show this error, and how it's shared among the steps is unknown.", "A random 162 steps were searched again on PET-MAD alone, about three times as hard and from another seed. In rev-vdW-DF2 its top was over 0.1 eV lower (about 14% of a typical barrier) in 24, and that much higher in 11. Only 10 of the lower ones were converged saddles that lead to the products, and those were at most 0.5 eV lower.", "As a test of the program alone, VASP made r²SCAN+rVV10 single points on the same structures for 1099 steps of smaller fragments without spin. Its barriers differed from our DFT code's by a mean 0.004 eV (0.6% of their mean size), and by at most 0.03."], "outcome": "On the lowest proposed path DFT couldn't converge this step's saddle, so the barrier is only an estimate, which may be too high or too low. The top is no stationary point: DFT relaxed it with its reacting coordinates held where PET-MAD's path was highest, and with springs on any other bond within the adsorbate that was about to part. ", "reaction_energy_eV": {"rev-vdW-DF2": -0.05, "r²SCAN+rVV10": -0.09, "optB88-vdW": -0.05, "RPBE": -0.16, "range": "0.11 eV, of values near zero (0.04 eV without RPBE)", "signs": "agree"}, "in_rev-vdW-DF2": {"apart": {"Al(CH3)2Br*": "Al to 4 Al and 1 Ti; Br to 2 Al", "Al(CH3)2*": "Al to 4 Al and 1 Ti", "Br*": "Br to 2 Al"}, "at_the_top": {"bonds_to_the_slab_Å": {"Al1–Ti(s)": [2.66], "Al1–Al(s)": [2.68, 2.92, 2.93, 3.11], "Br2–Al(s)": [2.52, 2.93], "C3–Al(s)": [2.1]}, "own_bonds_Å": {"Al1–C3": 2.41, "Al1–C7": 1.97}, "bader_charge_e": -1.27, "bader_charges_e": {"Al1": 1.0, "Br2": -0.77, "C3": -0.85, "C7": -0.71}, "work_function_eV": {"clean": 4.3, "with_it": 4.38}, "d_band_centre_of_the_bonded_atoms_when_clean_eV": 1.23, "largest_move_of_a_slab_atom_Å": 0.22, "wavenumbers_cm-1": "34i 38 43 61 101 108 123 134 155 179 206 237 391 530 608 624 642 660 1173 1180 1381 1391 1397 1400 2904 2926 2963 2994 2996 3015", "structure_Å": "Al1 0.00 0.00 1.37; Br2 2.20 -1.99 2.33; C3 1.24 1.85 2.30; H4 1.77 1.03 2.82; H5 0.33 2.10 2.86; H6 1.90 2.73 2.42; C7 -0.91 -0.41 3.08; H8 -0.34 -0.08 3.96; H9 -1.90 0.08 3.10; H10 -1.07 -1.49 3.17; Ti(s) -0.15 -0.14 -1.28; Al(s) 1.27 2.05 0.21; Al(s) -1.52 -2.30 -0.05; Al(s) -1.53 2.01 -0.08; Al(s) 1.22 -2.31 0.03; Al(s) 3.96 -2.28 0.00"}}, "notes": ["No barrier was sought between the gas and its adsorbed state.", "In rev-vdW-DF2, r²SCAN+rVV10, optB88-vdW, RPBE the top lies below the reactants or the products, so the barrier is only the rise to the higher of those."], "run_times": ["a search for a fragment's poses with the learned potential PET-MAD (94 atoms): 962 s on 16 vCPUs (Intel Xeon).", "a search for a step's saddles with the learned potential PET-MAD (94 atoms): 698 s on 16 vCPUs (AMD EPYC).", "rev-vdW-DF2 search for a saddle and its ends in our DFT code, with the learned potential PET-MAD choosing the steps, 2 runs (94 atoms): 413 to 2,585 s each on 16 vCPUs (AMD EPYC, Intel Xeon).", "rev-vdW-DF2 relaxation of a slab in our DFT code (84 atoms): 22 s on 16 vCPUs (AMD EPYC).", "rev-vdW-DF2 single point on a slab in our DFT code, with a search for lower electronic states, 3 runs (84 to 94 atoms): 16 to 306 s each on 16 vCPUs (AMD EPYC, Intel Xeon).", "r²SCAN+rVV10 single point on a slab in our DFT code, with a search for lower electronic states, 2 runs (84 to 94 atoms): 87 to 90 s each on 16 vCPUs (AMD EPYC).", "optB88-vdW single point on a slab in our DFT code, with a search for lower electronic states, 2 runs (84 to 94 atoms): 23 to 35 s each on 16 vCPUs (AMD EPYC).", "RPBE single point on a slab in our DFT code, with a search for lower electronic states, 2 runs (84 to 94 atoms): 21 to 26 s each on 16 vCPUs (AMD EPYC).", "searches for saddles and their ends with a learned potential, and not DFT (94 atoms): 33 s on one shared H100.", "rev-vdW-DF2 force constants of an adsorbate by finite differences in our DFT code, 2 runs (94 atoms): 498 to 500 s each on 16 vCPUs (Intel Xeon)."]}